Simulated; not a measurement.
{"material": "amorphous SiO₂/largely crystalline HfO₂ with an oxide layer of 75% Li and 25% Sr", "family": "dipole layers between amorphous silica and largely crystalline hafnia", "design": {"dopant": "Sr", "codopant": "Li", "share": 75}, "added_cations_1e14_per_cm2": {"Li": 5.44, "Sr": 1.81}, "method": "Learned potentials made this structure. NEP89 quenched the two films, and PET-MAD relaxed them, and then, with every mass set to 25 u, melted the middle of the stack at 5000 K, held it at 3200 K for 4.5 ps, cooled it to 1400 K in 9 ps and then to 100 K, and relaxed it. r²SCAN at 500 eV (PAW, Γ point, dipole correction) then relaxed it for up to 12 steps, towards 0.12 eV/Å. Atoms tagged 0 stayed where the potentials put them, and those tagged 2 moved as one body. The undoped stacks' and crystalline oxides' values were calculated beforehand in the DFT code, with the same PAW files. A threshold shift is the vacuum step of a blank, which is the same stack with a layer of HfO₂, less this stack's.", "check_against_measurements": "This method missed its check: for six elements, differences between mean shifts were 0.32 V off, where 0.25 was allowed and predicting no change gives 0.44. That supports a large change's direction, and not its size. The other quantities are unchecked. No measured shift was compared for Li. Measured with Sr alone, in other stacks: the most negative of five caps of unknown dose (Kirsch et al., Applied Physics Letters, 2008), whose shifts were 0.25 to 0.6 V in size (Sivasubramani et al., VLSI Symposium 2007).", "limits": "There is no silicon channel, gate metal or fixed charge, and the layer was put at the interface by hand. The potentials have no explicit long-range electrostatics. PET-MAD's energies favour large dipoles more than r²SCAN's do, so it probably exaggerates differences between layers. The slab's free faces can set its gap. The melt's height is fixed by an assumed volume for each oxide, which the added thickness mostly repeats.", "note": "This is one small glass. Its step scatters from glass to glass by 0.6 to 1.2 V, depending on the layer, so only the mean of many is a prediction. A state's shares are as the DFT code divides it among the atoms, and another division would give other shares.", "zero_of_the_shifts": "The blank only adds HfO₂ to HfO₂, which should shift nothing, yet its vacuum step lies 0.26 ± 0.05 V from that of the stack with no layer, for an unknown cause. So the zero of these shifts is unsure by about that much, and those from the blank were mostly more negative than the measured ones.", "threshold_shift_of_all_cells_V": {"mean": -1.035, "standard_error": 0.076, "cells": 128, "mean_from_the_stack_with_no_layer": -0.77}, "r2SCAN": {"vacuum_step_hafnia_less_silica_eV": -0.831, "slab_gap_eV": 4.198, "highest_filled_state_shares": {"O": 0.95, "Si": 0.02, "Hf": 0.0, "Li": 0.02, "Sr": 0.01}, "lowest_empty_state_shares": {"O": 0.43, "Si": 0.01, "Hf": 0.52, "Li": 0.02, "Sr": 0.02}, "threshold_shift_V": -0.96, "largest_force_left_eV_per_angstrom": 0.164, "dopants": {"Li": {"effective_coordination_number": 3.0, "oxygen_bond_angstrom": 1.973, "share_of_its_oxygens_on_Si": 0.53, "share_of_its_oxygens_on_Hf": 0.59}, "Sr": {"effective_coordination_number": 5.33, "oxygen_bond_angstrom": 2.54, "share_of_its_oxygens_on_Si": 0.45, "share_of_its_oxygens_on_Hf": 0.55}}, "Si_O_Si_bridges": 43, "oxygens_on_one_Si": 10, "O_O_bonds": 0}, "structure_from_the_learned_potentials": {"cell_angstrom": [10.5, 10.5, 28.0], "elements": "O O Si O Si O Si O O O O Si O Si O O Si O O O O O O Si O O O O Si O O O Si Si Si O O Si O O Si O Si O O Si Si O O Si O Si Si O Si Si O O O O O O O O O O O Si O O Si Si Hf O O Hf O Hf Hf O O O O O O Hf O Hf O O O O O Hf Hf O Hf Hf O O Hf Hf O O Hf Hf Hf O O Hf O Hf O O O O O O Hf Hf O O O Hf O Hf O O O O O O O O O O O O Hf O O O Hf Hf Li Li Li Li Sr Sr Li O O O O Li O", "tags": "1110001100010010101011111100111101111010010011000101000010111001101101012222221122122222112122221221112112112121112222121212112111211111211211211111111111111", "positions_angstrom": [[7.137, 2.81, 10.56], [3.127, 5.599, 10.078], [10.343, 5.3, 11.996], [10.055, 2.446, 9.081], [4.059, 4.326, 6.131], [10.076, 6.903, 7.923], [2.212, 6.637, 10.876], [6.938, 0.946, 12.399], [9.13, 8.247, 6.045], [6.52, 6.773, 7.886], [8.006, 0.011, 5.977], [4.324, 8.67, 10.696], [5.602, 4.932, 6.066], [1.937, 6.441, 5.824], [9.162, 6.37, 11.724], [5.473, 0.71, 6.714], [6.498, 4.23, 15.284], [7.048, 4.171, 8.118], [7.769, 5.338, 15.321], [9.766, 10.467, 7.83], [8.473, 0.571, 10.294], [5.394, 7.896, 9.791], [3.37, 1.595, 10.732], [3.968, 0.789, 9.509], [4.874, 3.77, 9.655], [9.904, 4.566, 13.36], [3.003, 5.303, 5.286], [2.064, 6.485, 7.449], [6.998, 1.19, 10.765], [6.629, 3.289, 14.026], [2.023, 3.423, 9.383], [3.242, 7.722, 11.467], [3.913, 1.186, 6.558], [7.688, 6.589, 11.151], [6.495, 4.004, 9.659], [5.135, 9.243, 11.99], [1.323, 6.04, 12.102], [9.46, 9.825, 6.34], [7.005, 5.307, 10.463], [7.665, 1.368, 8.171], [1.809, 9.397, 6.081], [7.944, 7.751, 10.026], [6.841, 5.403, 7.063], [6.835, 9.361, 8.09], [6.642, 6.993, 12.313], [0.662, 3.014, 10.16], [6.793, 7.977, 8.945], [0.389, 10.054, 5.556], [3.007, 0.001, 5.848], [5.872, 8.202, 13.064], [3.948, 2.685, 5.839], [3.384, 4.282, 9.188], [1.074, 7.456, 8.284], [0.328, 6.162, 5.518], [9.141, 1.09, 8.846], [9.542, 6.713, 6.396], [4.819, 7.809, 14.18], [3.537, 4.511, 7.612], [3.586, 9.72, 9.717], [5.326, 0.53, 14.48], [10.416, 4.347, 10.703], [3.166, 1.264, 8.003], [1.465, 8.93, 7.644], [3.125, 2.69, 13.069], [1.215, 7.402, 9.865], [2.218, 7.992, 5.319], [0.984, 2.072, 11.435], [6.817, 0.24, 13.948], [8.254, 5.712, 6.283], [5.632, 0.788, 9.874], [6.946, 0.243, 7.22], [2.448, 1.57, 12.114], [9.828, 8.953, 22.277], [2.825, 2.456, 20.708], [8.074, 4.86, 22.704], [8.077, 1.046, 21.189], [9.823, 2.458, 20.705], [4.576, 1.046, 21.192], [4.364, 5.352, 17.39], [8.111, 1.244, 18.956], [2.825, 7.704, 20.692], [1.076, 10.098, 22.709], [4.548, 9.103, 18.682], [8.08, 10.102, 22.71], [9.827, 5.176, 20.889], [6.327, 8.955, 22.281], [6.325, 10.431, 20.9], [1.078, 6.292, 21.172], [7.99, 3.794, 19.015], [4.478, 6.584, 19.091], [4.573, 10.101, 22.715], [10.23, 7.712, 14.239], [9.832, 7.704, 20.689], [2.827, 3.709, 22.29], [6.326, 3.712, 22.285], [8.074, 2.416, 22.661], [3.012, 2.595, 18.583], [9.825, 3.71, 22.287], [9.828, 10.43, 20.893], [4.932, 4.727, 15.51], [4.622, 10.453, 17.187], [8.136, 5.226, 17.53], [4.578, 2.414, 22.665], [4.761, 3.77, 18.674], [6.316, 7.94, 18.557], [1.077, 1.045, 21.187], [9.687, 2.623, 18.588], [1.106, 1.609, 18.968], [1.076, 7.656, 22.648], [9.854, 7.935, 18.497], [1.077, 4.854, 22.705], [9.856, 6.022, 14.96], [6.229, 9.13, 16.79], [6.838, 3.662, 16.818], [6.326, 5.177, 20.884], [8.079, 7.662, 22.643], [6.322, 2.457, 20.705], [2.828, 5.174, 20.891], [2.772, 7.94, 18.534], [8.077, 6.295, 21.17], [1.186, 5.562, 15.341], [4.578, 4.858, 22.706], [1.083, 9.245, 18.894], [2.826, 8.953, 22.28], [2.588, 4.172, 17.475], [8.124, 0.032, 17.088], [1.072, 2.411, 22.662], [1.067, 6.671, 18.946], [8.117, 6.586, 19.078], [6.316, 1.123, 17.136], [6.328, 7.707, 20.691], [9.857, 1.316, 17.056], [2.858, 1.4, 16.949], [9.985, 9.35, 16.897], [8.056, 0.392, 15.004], [6.255, 6.393, 17.258], [4.58, 7.661, 22.643], [9.934, 4.169, 17.394], [6.39, 2.559, 18.565], [2.826, 10.429, 20.896], [9.488, 6.695, 16.917], [4.571, 1.227, 18.976], [4.577, 6.293, 21.17], [1.068, 0.068, 17.43], [8.217, 3.417, 13.122], [9.068, 9.131, 14.284], [4.026, 10.212, 13.414], [5.942, 7.566, 15.68], [2.272, 3.467, 15.088], [2.302, 7.654, 14.643], [5.045, 2.361, 13.51], [7.096, 9.114, 13.648], [8.067, 9.067, 18.578], [2.693, 9.396, 16.819], [3.119, 6.82, 16.91], [1.07, 5.396, 17.35], [2.383, 0.159, 12.838]]}, "structure_after_r2SCAN": {"cell_angstrom": [10.5, 10.5, 28.0], "elements": "O O Si O Si O Si O O O O Si O Si O O Si O O O O O O Si O O O O Si O O O Si Si Si O O Si O O Si O Si O O Si Si O O Si O Si Si O Si Si O O O O O O O O O O O Si O O Si Si Hf O O Hf O Hf Hf O O O O O O Hf O Hf O O O O O Hf Hf O Hf Hf O O Hf Hf O O Hf Hf Hf O O Hf O Hf O O O O O O Hf Hf O O O Hf O Hf O O O O O O O O O O O O Hf O O O Hf Hf Li Li Li Li Sr Sr Li O O O O Li O", "tags": "1110001100010010101011111100111101111010010011000101000010111001101101012222221122122222112122221221112112112121112222121212112111211111211211211111111111111", "positions_angstrom": [[7.194, 2.901, 10.405], [3.157, 5.735, 10.012], [10.352, 5.265, 12.006], [10.055, 2.446, 9.081], [4.059, 4.326, 6.131], [10.076, 6.903, 7.923], [2.227, 6.724, 10.853], [6.712, 1.222, 12.215], [9.13, 8.247, 6.045], [6.52, 6.773, 7.886], [8.006, 0.011, 5.977], [4.332, 8.736, 10.632], [5.602, 4.932, 6.066], [1.937, 6.441, 5.824], [9.129, 6.358, 11.897], [5.473, 0.71, 6.714], [6.7, 5.077, 14.823], [7.048, 4.171, 8.118], [7.93, 6.221, 14.808], [9.766, 10.467, 7.83], [8.436, 0.607, 10.287], [5.385, 7.9, 9.771], [3.378, 1.636, 10.72], [3.948, 0.837, 9.479], [4.868, 3.883, 9.694], [10.192, 4.654, 13.474], [3.003, 5.303, 5.286], [2.064, 6.485, 7.449], [6.957, 1.321, 10.605], [6.83, 3.925, 13.743], [2.004, 3.532, 9.428], [3.248, 7.827, 11.468], [3.913, 1.186, 6.558], [7.698, 6.668, 11.201], [6.488, 4.12, 9.661], [5.19, 9.474, 11.801], [1.325, 6.032, 11.996], [9.46, 9.825, 6.34], [6.957, 5.418, 10.508], [7.665, 1.368, 8.171], [1.809, 9.397, 6.081], [7.979, 7.754, 10.002], [6.841, 5.403, 7.063], [6.835, 9.361, 8.09], [6.694, 7.295, 12.301], [0.63, 3.06, 10.157], [6.793, 7.977, 8.945], [0.389, 10.054, 5.556], [3.007, 0.001, 5.848], [5.968, 8.579, 12.955], [3.948, 2.685, 5.839], [3.383, 4.364, 9.198], [1.074, 7.456, 8.284], [0.328, 6.162, 5.518], [9.141, 1.09, 8.846], [9.542, 6.713, 6.396], [4.928, 8.392, 14.122], [3.537, 4.511, 7.612], [3.579, 9.762, 9.655], [5.41, 1.029, 14.429], [10.306, 4.352, 10.693], [3.166, 1.264, 8.003], [1.465, 8.93, 7.644], [3.106, 2.972, 12.956], [1.216, 7.491, 9.863], [2.218, 7.992, 5.319], [0.983, 2.131, 11.434], [6.868, 0.696, 13.765], [8.254, 5.712, 6.283], [5.602, 0.903, 9.721], [6.946, 0.243, 7.22], [2.476, 1.756, 12.105], [10.052, 9.988, 21.778], [3.048, 3.491, 20.21], [8.297, 5.895, 22.205], [8.3, 2.081, 20.69], [10.046, 3.493, 20.207], [4.799, 2.081, 20.693], [4.53, 6.33, 16.83], [8.347, 2.242, 18.473], [3.048, 8.739, 20.193], [1.3, 11.133, 22.21], [4.787, 10.08, 18.11], [8.303, 11.137, 22.211], [10.05, 6.212, 20.391], [6.55, 9.99, 21.782], [6.548, 11.466, 20.401], [1.302, 7.326, 20.673], [8.223, 4.785, 18.545], [4.695, 7.582, 18.576], [4.796, 11.136, 22.216], [10.356, 8.57, 13.688], [10.055, 8.739, 20.191], [3.05, 4.744, 21.791], [6.549, 4.748, 21.786], [8.298, 3.451, 22.162], [3.242, 3.577, 18.076], [10.048, 4.745, 21.789], [10.051, 11.466, 20.395], [5.159, 5.582, 15.04], [4.849, 11.435, 16.612], [8.328, 6.189, 17.052], [4.801, 3.449, 22.167], [4.975, 4.774, 18.119], [6.538, 8.897, 18.088], [1.3, 2.08, 20.689], [9.913, 3.624, 18.073], [1.321, 2.603, 18.459], [1.3, 8.69, 22.149], [10.076, 8.897, 17.997], [1.3, 5.889, 22.207], [9.98, 6.916, 14.481], [6.615, 10.088, 16.378], [7.105, 4.587, 16.366], [6.55, 6.212, 20.385], [8.303, 8.697, 22.144], [6.545, 3.492, 20.206], [3.052, 6.209, 20.393], [2.997, 8.945, 18.038], [8.3, 7.33, 20.671], [1.313, 6.535, 14.873], [4.801, 5.893, 22.207], [1.277, 10.244, 18.398], [3.05, 9.988, 21.781], [2.767, 5.112, 16.946], [8.328, 0.96, 16.739], [1.296, 3.446, 22.164], [1.254, 7.664, 18.465], [8.356, 7.575, 18.578], [6.551, 2.088, 16.667], [6.552, 8.742, 20.192], [10.065, 2.311, 16.521], [3.089, 2.343, 16.462], [10.189, 10.314, 16.371], [8.207, 1.177, 14.535], [6.473, 7.337, 16.796], [4.803, 8.696, 22.144], [10.148, 5.155, 16.87], [6.594, 3.546, 18.082], [3.05, 11.464, 20.397], [9.627, 7.688, 16.364], [4.805, 2.241, 18.486], [4.8, 7.328, 20.672], [1.293, 1.044, 16.934], [8.592, 3.255, 13.854], [9.464, 10.068, 14.152], [4.258, 10.636, 13.234], [6.438, 8.527, 15.326], [1.982, 4.273, 14.675], [2.366, 8.659, 14.239], [5.109, 3.03, 13.352], [7.149, 9.563, 13.559], [8.337, 10.059, 18.208], [2.88, 10.345, 16.342], [3.194, 7.743, 16.478], [1.372, 6.444, 16.843], [2.481, 0.368, 12.903]]}, "run_times": ["melt and quench of 2 cells with the learned potential PET-MAD, 64 runs (157 atoms): 3,216 to 5,076 s each on 4 vCPUs (AMD EPYC).", "r²SCAN relaxation, 128 runs (157 atoms): 80 to 782 s each on 16 vCPUs (AMD EPYC, Intel Xeon).", "HSE06 single point, 4 runs (157 atoms): 375 to 654 s each on 16 vCPUs (AMD EPYC)."]}